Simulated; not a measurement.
{"formula": "Sc3Au4Zn2", "space_group": "Amm2", "property": "Bader charges", "method": {"name": "r²SCAN, with Bader's analysis of the density", "program": "our DFT code", "known_error": "In our tests on over 100 crystals, our DFT code's and VASP's mean charges of an element differed by 0.01 e in the median, and by about 0.3 e at most, in perchlorates, where our DFT code's match a calculation with all the electrons."}, "notes": ["Sites are numbered by element in the order of the structure's list, and are given only where an element's atoms differ by 0.05 e or more.", "A Bader charge is not an oxidation state: in a salt it's usually smaller, and in an alloy it also counts how the atoms share the space.", "Our own script averages the atoms' charges, and gives any maximum of the density on a bond between two like atoms of a non-metal or metalloid to those atoms.", "Electrons between the atoms, as in an electride, count as an atom's unless the density has a maximum there.", "The values leave out spin–orbit coupling."], "structure": {"cell": {"a": 3.441, "b": 12.7, "c": 7.566}, "sites": [["Sc", "2a", 0, 0, 0], ["Sc", "4d", 0, 0.1853, 0.3848], ["Au", "2a", 0, 0, 0.6151], ["Au", "2b", 0.5, 0, 0.3071], ["Au", "4e", 0.5, 0.1764, 0.0756], ["Zn", "4e", 0.5, 0.1379, 0.7325]], "relaxed_in": "r²SCAN", "starting_structure": "a calculated one, made by putting other elements into a structure from the Materials Project or the Crystallography Open Database and relaxing it with the learned potential PET-OMat"}, "values": {"mean_charges_e": {"Sc": 1.67, "Au": -1.3, "Zn": 0.1}, "charges_of_unlike_sites_e": {"Au1": -1.08, "Au2": -1.07, "Au3": -1.54}, "mean_basin_volumes_Å3": {"Sc": 11.1, "Au": 25.1, "Zn": 15.8}}, "ground_state": {"method": "r²SCAN", "program": "our DFT code", "energy_above_hull_meV_per_atom": 30, "magnetic_order": "none"}, "run_times": {"this_property": ["Our DFT code, r²SCAN single point with Bader charges (9 atoms, 528 k-points): 33 s on 4 vCPUs (AMD EPYC)."]}}